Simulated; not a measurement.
{"formula": "OsO4", "space_group": "C2/c", "property": "relaxed structure and formation energy", "method": {"name": "r²SCAN+rVV10", "program": "dft", "known_error": "On crystals of molecules or chains in our tests, it missed measured formation enthalpies by 0.07 eV per atom and volumes by 3% on average. Its competing phases and elements may have used any of our builds. Put on one zero, their energies agreed within 0.13 meV per atom in nine of ten, but about one magnetic run in fifty ended in another state."}, "notes": ["A learned potential took the relaxation's first steps, and DFT finished it. No distortion of lower symmetry was looked for, except any that an order of spins or orbitals brings, so the crystal may be unstable against one.", "The values with spin–orbit coupling rest on a further run, with no atom moved. All the others leave it out.", "The hull is built from a list of measured and predicted phases of these elements, in the same method. Most of those were relaxed by a learned potential and then loosely by DFT, which in a few left the potential's cell as it was.", "In our tests the cohesive energies of 22 transition metals missed by 0.4 eV per atom on average, and a compound carries its elements' errors in proportion.", "The cohesive energy is relative to free atoms, and not to free molecules.", "A label such as O1 counts that element's sites, in the structure's order.", "The formation energy is relative to hcp Os and O₂ molecules.", "In a crystal of molecules, the gap in r²SCAN+rVV10 was typically 35 to 45% narrower than by G₀W₀ in our tests."], "structure": {"cell": {"a": 9.172, "b": 4.332, "c": 8.329, "beta": 116.58}, "sites": [["Os", "4e", 0, 0.2453, 0.25], ["O", "8f", 0.1186, 0.0182, 0.4267], ["O", "8f", 0.1199, 0.4722, 0.1921]], "relaxed_in": "r²SCAN+rVV10", "before_relaxation": {"source": "a calculated one from the Materials Project", "space_group": "C2/c", "cell": {"a": 9.322, "b": 4.436, "c": 8.466, "beta": 116.43}, "sites": [["Os", "4e", 0, 0.2467, 0.25], ["O", "8f", 0.1172, 0.0232, 0.4252], ["O", "8f", 0.1192, 0.47, 0.1927]]}}, "values": {"formation_energy_eV_per_atom": -1.022, "energy_above_hull_meV_per_atom": 0, "cohesive_energy_eV_per_atom": 5.02, "band_gap_eV": 3.62, "gap_is_direct": false, "least_direct_gap_eV": 3.69, "density_g_per_cm3": 5.71, "volume_Å3_per_atom": 14.8, "magnetic_order": "none", "formation_energy_with_spin_orbit_eV_per_atom": -1.019, "band_gap_with_spin_orbit_eV": 3.6, "least_direct_gap_with_spin_orbit_eV": 3.68, "dimensions_of_bonding": 0, "is_polar": false, "nearest_neighbours_Å": {"Os–O": 1.7}, "neighbours": {"Os": "4 O at 1.70 Å [OsO₄ tetrahedron]", "O1": "1 Os at 1.70 Å", "O2": "1 Os at 1.70 Å"}, "lowest_mixture_of_other_formulas": [{"formula": "OsO3", "space_group": "Pm-3m", "share_of_atoms": 0.8, "formation_energy_eV_per_atom": -1.062, "structure_is_by_analogy": true}, {"formula": "O2", "space_group": "C2/m", "share_of_atoms": 0.2, "formation_energy_eV_per_atom": -0.068, "structure_is_from": "the Materials Project"}], "energy_above_that_mixture_meV_per_atom": -159}, "measured": ["Measured: density 4.91 g/cm³ (295 K).", "Measured: formation enthalpy -93.4 kcal/mol (yellow, c II, 298 K).", "Measured: formation enthalpy -393.7 kJ/mol (monoclinic, 298 K).", "Measured: formation enthalpy -94.2 kcal/mol (yellow, 298 K).", "Measured on OsO4 (C2): volume 16.43 Å³/atom (diffraction)."], "notes_on_the_results": {"notes": ["The strongest bonds, judged by their lengths, form separate OsO₄ groups, and the shortest contact between those is O–O at 2.94 Å.", "Another structure of this formula, one built by analogy with a form of RuO₄, in space group P-43n, lies 1 meV per atom below the crystal, which counts as a tie, and has nearly the same volume.", "No moments survive from a start with parallel spins.", "The band gap is indirect, from the zone-boundary point k = (0.5, 0.5, −0.5) to the zone-boundary point k = (1, 0, 0). The least direct gap lies at the zone-boundary point k = (1, 0, 0). Here k is in the reciprocal axes of the conventional cell."]}, "run_times": {"relaxation_and_ground_state": ["r²SCAN+rVV10 single point, 2 runs (10 atoms): 4 s (60 k-points) and 9 s (64 k-points, spin-polarised) on 4 vCPUs (Intel Xeon).", "r²SCAN+rVV10 relaxation, 2 runs (10 atoms): 6 s (288 k-points, 2 steps) and 9 s (64 k-points, 8 steps) on 16 vCPUs.", "r²SCAN+rVV10 single point with band energies (10 atoms, 64 k-points, bands at 131 k-points): 7 s on 16 vCPUs (Intel Xeon).", "r²SCAN+rVV10 single point with band energies, 2 runs (10 atoms, 64 k-points): 6 s (bands at 30 k-points) and 7 s (bands at 38 k-points) on 4 vCPUs (Intel Xeon).", "r²SCAN+rVV10+SOC single point with band energies (10 atoms, 60 k-points, bands at 13 k-points): 5 s on 16 vCPUs (AMD EPYC).", "Together these used 8.9 vCPU-minutes."]}}